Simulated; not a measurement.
{"material": "amorphous Ge₃₆As₃₃Se₃₁", "family": "selector and phase-change alloys", "design": {"base": "Se", "second": "As", "second_percent": 33, "third": "Ge", "third_percent": 36, "fourth": null, "fourth_percent": 0}, "nominal_atomic_percent": {"As": 33.0, "Ge": 36.0, "Se": 31.0}, "method": "A learned potential (a NEP) cooled 6 melts of about 100 atoms (starting temperature 1200 K) at 0.7 K/ps, under 0.3 GPa, and another, PET-MAD, annealed them. r²SCAN+rVV10 then relaxed each glass's atoms and volume at 0 K. The melts were cooled under a load, which was chosen to bring six trial glasses near their measured densities. So fast a quench leaves more disorder than a real glass has, and the composition may really crystallise or unmix. VASP then calculated the cells in r²SCAN+rVV10 at one k-point, without spin. A cell counts as relaxed if no force is over 0.15 eV/Å. A learned potential proposes how the ions follow a strain or a field, and directions in which it slides are pinned. That can leave one cell's modulus a fifth too high. The moduli are Voigt's averages, an upper bound. Neighbours are counted within 0.4 Å of the sum of their covalent radii but not across four-membered rings, and their means are over the atoms. The mean bond length averages each kind of bond's median. The formation energy is from the elements' crystals and molecules, whose runs had their own cutoff and k-meshes, with no correction. The electrons' responses are plain r²SCAN's. The spectrum is of independent electrons on a finer mesh, with the empty bands raised by HSE06's shift. Tauc's line is fitted where α is 100,000 to 400,000 per cm. The index is at 1550 nm, from that spectrum alone. The index leaves out the defects' absorption, below the Tauc gap or under 0.25 eV in r²SCAN. A nearly gapless cell's index can be a fifth from the others'.", "check_against_measurements": {"summary": "Against measurements on chalcogenide films and glasses, this method's mean error, and its root-mean-square error in a change, were: density 3% low and 4% (32 cases, and 1 with no value); Young's modulus 14% low and 20% (32 cases); index 7% high and 11% (18 cases); dielectric constant κ 4% high and 24% (8 cases, and 2 with no value); Tauc gap 22% low and 29% (27 cases). Over amorphous materials of all sorts, they were 1% high and 2% for 50 bond lengths, and 1% high and 13% for 53 coordination numbers. Between like materials the Tauc gap did no better than predicting no change. There were too few cases to judge dielectric constant κ. No formation energy or thermal conductivity was compared.", "properties": {"density": {"bar": "met", "least_change_taken_as_resolved": "10%"}, "Young's modulus": {"bar": "missed, with an error in a change of 20%, against a bar of 13% and 44% for predicting no change", "least_change_taken_as_resolved": "22%"}, "refractive index": {"bar": "missed, with an error in a change of 11%, against a bar of 3.5% and 22% for predicting no change", "least_change_taken_as_resolved": "13%"}, "mean bond length": {"bar": "missed, with an error in a change of 2.7% among films, against a bar of 2% and 22% for predicting no change", "least_change_taken_as_resolved": "4%"}, "mean coordination number": {"bar": "missed, with an error in a change of 13% (15% among films), against a bar of 10% and 69% for predicting no change", "least_change_taken_as_resolved": "17%"}}, "failed": {"Tauc gap, between like materials": "an error in a change of 29%, against a bar of 9% and 24% for predicting no change"}}, "remarks": ["Tauc's line is fitted to the cells' mean r²SCAN spectrum of independent electrons, raised by that much, where α is 100,000 to 400,000 cm⁻¹."], "density_g_per_cm3": {"mean": 4.821, "standard_error": 0.037, "cells": 6}, "youngs_modulus_gpa": {"mean": 35.25, "standard_error": 1.206, "cells": 6}, "refractive_index": {"mean": 3.917, "standard_error": 0.014, "cells": 4}, "static_dielectric_constant": {"mean": 18.026, "standard_error": 0.871, "cells": 3}, "tauc_gap_ev": {"mean": 0.681, "standard_error": 0.03, "cells": 4}, "mean_coordination": {"mean": 3.06, "standard_error": 0.007, "cells": 6}, "mean_bond_length_angstrom": {"mean": 2.466, "standard_error": 0.004, "cells": 6}, "formation_energy_ev_per_atom": {"mean": -0.027, "standard_error": 0.002, "cells": 6}, "reuss_lower_bound_on_youngs_modulus_gpa": 33.266, "neighbours": {"As": {"As": {"number": 1.424, "median_distance_angstrom": 2.49}, "Ge": {"number": 1.515, "median_distance_angstrom": 2.489}, "Se": {"number": 0.172, "median_distance_angstrom": 2.433}}, "Ge": {"As": {"number": 1.389, "median_distance_angstrom": 2.489}, "Ge": {"number": 0.593, "median_distance_angstrom": 2.524}, "Se": {"number": 1.755, "median_distance_angstrom": 2.432}}, "Se": {"As": {"number": 0.183, "median_distance_angstrom": 2.433}, "Ge": {"number": 2.038, "median_distance_angstrom": 2.432}}}, "spectrum": {"note": "Near and below the gap it includes the defect states that so fast a quench leaves.", "photon_energy_ev": [0.2, 0.7, 1.2, 1.7, 2.2, 2.7, 3.2, 3.7], "epsilon_2": [0.0, 1.345, 4.386, 7.079, 8.928, 10.794, 12.467, 13.002]}, "notes_on_the_results": {"remarks": ["Cell 1 gave no response to a field. The electrons didn't reach self-consistency.", "HSE06's highest filled and lowest empty levels at Γ, which may be a defect's, lie 1.01, 0.56, 0.91, 0.83 eV apart in the cells. It puts the six levels on each side of the gap 0.34 eV further apart, on average, than r²SCAN does.", "The cells' own indices are 3.954, 3.946, 3.900, 3.888, and those cells' mean density is 4.832 g/cm³.", "These cells' mean spectrum absorbs at the index's wavelength (α is about 20,000 cm⁻¹), so that figure is the real part."]}, "run_times": ["melt and quench on a learned NEP in LAMMPS, and an anneal on PET-MAD-S 1.6, 6 runs (97 to 103 atoms): 783 to 1,622 s each on 4 vCPUs (AMD EPYC, Intel Xeon).", "r²SCAN+rVV10 relaxation in VASP, 6 runs (97 to 103 atoms): 679 to 1,592 s each on 16 vCPUs (AMD EPYC, Intel Xeon).", "r²SCAN response to a field in VASP, with no result: 4,058 s on 16 vCPUs (Intel Xeon).", "r²SCAN+rVV10 elastic constants in VASP, 6 runs (97 to 103 atoms): 664 to 1,262 s each on 16 vCPUs (AMD EPYC, Intel Xeon).", "HSE06 levels in VASP, 4 runs (97 to 103 atoms): 158 to 202 s each on 16 vCPUs (AMD EPYC, Intel Xeon).", "r²SCAN optical spectrum in VASP, 4 runs (97 to 103 atoms): 388 to 799 s each on 16 vCPUs (AMD EPYC, Intel Xeon).", "r²SCAN response to a field in VASP, 3 runs (97 to 103 atoms): 2,618 to 3,040 s each on 16 vCPUs (AMD EPYC).", "r²SCAN+rVV10 force constants in VASP, 3 runs (97 to 103 atoms): 459 to 883 s each on 16 vCPUs (AMD EPYC, Intel Xeon)."]}